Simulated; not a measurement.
{"property": "hyperfine couplings of a paramagnetic defect, as ESR and ENDOR would see them", "host": "α-Al₂O₃", "formula": "Al2O3", "defect": "an interstitial O next to an interstitial O", "symbol": "O_i–O_i", "charge": 2, "spin_S": "1", "method": "Every coupling is calculated by DFT, and not measured, in the plane-wave PAW program VASP 6.6.1 (a patched build), with the tensors as in Szász, Hornos, Marsman and Gali (Phys. Rev. B 88, 075202). Each is under its method's name: the screened hybrid HSE06; DD-PBE0, an unscreened hybrid with a share of 1/ε∞ = 0.322 of exact exchange (with ε∞ from r²SCAN in our DFT code); the meta-GGA r²SCAN; or the GGA PBEsol. With less exact exchange a trapped carrier tends to spread further. The cell has 190 sites, on r²SCAN's lattice from our DFT code, with the Γ point alone, a cutoff of 400 eV and the PAW files Al_GW and O. The starting structure and the spin came from an earlier search over sites, shapes and spins, in r²SCAN and HSE06 in our DFT code. HSE06 relaxed it at that spin, aiming at forces under 0.05 eV/Å. Each method was then made self-consistent at that one structure and spin, from HSE06's orbitals. The contact term includes VASP's perturbative term for the core's polarisation at O, which VASP finds with a GGA's potential in every method. It leaves out the frozen core's polarisation at Al. No zero-field splitting is given, since this method can't give one for spins on heavier atoms or on separate anions. The calculation is scalar-relativistic, with no spin–orbit coupling, and so has no g shift and no orbital term. It has no vibrations either. Nuclear spins, moments and abundances are from EasySpin's table, after Stone (IAEA INDC(NDS)-0658 and 0650).", "lab_check": "For nuclei other than transition-metal guests' own, the method passed its check against 73 measured couplings of 45 centres: HSE06's median error in a coupling's size was 7%, with 65 within 30%. DD-PBE0's was 7%, r²SCAN's 10% and PBEsol's 19%. HSE06's median error in 16 measured quadrupole couplings' sizes was 8%, and 58 of 71 centres had the point group of their source's model. Signs weren't checked, and many of the measured values were read from abstracts or from others' tables. Another 8 measured centres have no finished calculation.", "known_error": "In tests in HSE06 on a few centres, the largest coupling of the atom with the most spin changed by up to 7% in a cell twice as large (5 centres, in SiC, AlN, Si₃N₄ and HfO₂), by up to 3% with a higher cutoff and finer grids (9 centres), and by under 1% when relaxed further (10). In the first two of those tests, weaker couplings changed by up to 11% and 6%. All of those were at the Γ point. For five more centres in smaller cells of InGaZnO₄, In₂O₃ and ZnO, three of them at a mean-value point, the higher cutoff and finer grids changed none by over 4%. In narrower gaps the spin reaches further, and the errors are larger: for Se⁺ in Si, in PBEsol, 512 sites on a mesh changed the nearest Si's coupling by about 20%, and a weaker one by over a factor of two. Each PAW file was tested on a few small radicals or free ions, against all-electron X2C in PySCF in the same functional, with the coupling's operator by our own code. Each isotope below has VASP's error in a for the worst test with s-like spin, and for the worst with pure p or d spin, whose a comes from polarisation alone, where there was such a test. Those errors are percentages of the all-electron HSE06 value, and a positive one lies on the side away from zero. With p or d spin, much of r²SCAN's and PBEsol's difference from HSE06 in a is this error in the core's treatment, so b and the atoms' spins compare the functionals more fairly. The field gradients weren't tested in that way. Quadrupole couplings of B, Zn, Ga, Ge and In may be somewhat off. Searching 61 defects again, with three times the random moves, found a lower state at 7 of their 183 stable charges (4%).", "definitions": "Couplings are for H = S·A·I, with the state's whole spin S, and include the sign of the isotope's magnetic moment. The isotropic part a is the contact term. The axial part b is half of the dipolar principal value of largest size, so an axial tensor has a + 2b along its axis and a − b across it. At g = 2, 28.0 MHz splits a line by 1 mT. Vzz is the electric field gradient's principal value of largest size, and η is |Vxx − Vyy|/|Vzz|. In the methods other than HSE06, b and Vzz are from the principal values whose axes lie nearest to HSE06's. An atom's spin is the net spin, in electrons, of all the space that is nearer to it than to any other atom, so a vacancy's is shared among its neighbours. The parts by angular momentum are those within its PAW sphere, which misses much of a diffuse orbital and can take in some of a neighbour's. Places are in Å from the defect's middle. They and the axes are in the Cartesian frame of the primitive cell below. A small v is a vacancy.", "notes": ["The quadrupole coupling of Al may be somewhat too small, through its PAW file."], "structure_in_HSE06": {"in_words": "One O lies 0.78 Å from a 4-fold site of O, with 1 O at 1.31 Å and 1 Al at 1.79 Å. One O lies 0.94 Å from a 4-fold site of O, with 1 O at 1.38 Å and 2 Al at 1.84 to 1.85 Å. Those two atoms are 2.22 Å apart. Of the host's other atoms, these have drawn apart: Al–O from 1.97 to 2.73 Å, Al–O from 1.97 to 2.64 Å, Al–O from 1.97 to 2.62 Å, Al–O from 1.97 to 2.59 Å and Al–O from 1.86 to 2.50 Å.", "atoms_as_element_x_y_z_spin": ["O -0.80 -0.44 -0.31 0.52", "O 1.39 -0.30 0.07 0.21", "O -0.59 0.74 0.24 0.34", "O 2.09 -1.49 0.00 0.05", "Al -1.43 -1.50 0.98 0.00", "Al 1.09 0.12 1.84 0.00", "Al 1.12 0.24 -1.68 -0.01", "O 1.86 1.69 -0.26 0.67", "O -2.99 -1.17 0.04 0.07", "Al -1.43 1.77 -0.98 0.00", "O -2.05 0.33 -2.22 0.01", "O 0.41 -1.35 -2.19 0.01", "O -0.54 -2.82 0.02 0.00", "O 2.80 0.01 2.20 0.00"]}, "spin_on_all_atoms_by_element": {"HSE06": {"Al": -0.02, "O": 2.02}, "DD-PBE0": {"Al": -0.02, "O": 2.02}, "r²SCAN": {"Al": -0.02, "O": 2.02}, "PBEsol": {"Al": 0.0, "O": 2.0}}, "isotopes": {"¹⁷O": {"I": "5/2", "γ/2π_MHz/T": -5.774, "Q_barn": -0.0256, "natural_abundance_percent": 0.038, "tests_on_radicals": {"with s-like spin": {"all_electron_a_in_HSE06_MHz": -275, "VASP's_error_percent": {"HSE06": 3, "r²SCAN": 15, "PBEsol": 6}}, "with pure p spin": {"all_electron_a_in_HSE06_MHz": -58.8, "VASP's_error_percent": {"HSE06": 5, "r²SCAN": 69, "PBEsol": 19}}, "VASP's_error_in_b_in_HSE06_percent": 2}}, "²⁷Al": {"I": "5/2", "γ/2π_MHz/T": 11.103, "Q_barn": 0.1466, "natural_abundance_percent": 100.0, "tests_on_radicals": {"with s-like spin": {"all_electron_a_in_HSE06_MHz": 640, "VASP's_error_percent": {"HSE06": -1, "r²SCAN": -5, "PBEsol": 0}}, "with pure p spin": {"all_electron_a_in_HSE06_MHz": -118, "VASP's_error_percent": {"HSE06": 4, "r²SCAN": 11, "PBEsol": -4}}, "VASP's_error_in_b_in_HSE06_percent": 0}}}, "about_the_shells": "No symmetry was imposed on the runs. The approximate point group has those of the crystal's operations that keep the nearby atoms within 0.07 Å (0.2 Å in a flexible network, if its bonds match), and the main spins and their couplings within 15%, in HSE06 or on a mesh if one was run. Spins and tensors are averaged over it, since the supercell and its k-point often have less symmetry than the defect. Where they split like nuclei by more than that, the group found is too low. A shell is the nuclei of one element that lie about as far from the defect's middle and whose principal values match within about 5% of the largest, by symmetry or by chance. Its values are their mean, and its place, neighbours and axis are those of one of them. Only the defect's own atoms, those with the most spin and the most strongly coupled are given, and none that lies nearly as close to the defect's image in the next cell. The values are for one frozen structure, whose spin can be gathered on fewer atoms than ESR finds. A real centre that hops or tunnels between like distortions shows their average, and one on another of the host's sites may differ.", "approximate_point_group": "C1", "shells": [{"nucleus": "¹⁷O", "count": 1, "role": "the defect's own", "place_Å": "-0.80 -0.44 -0.31", "from_the_nearest_atom_with_the_most_spin_Å": 3.4, "neighbours": "1 O at 1.31 Å and 1 Al at 1.79 Å", "spin_on_each_atom": {"HSE06": 0.518, "DD-PBE0": 0.538, "r²SCAN": 0.485, "PBEsol": 0.449}, "spin_in_its_sphere_in_HSE06": {"s": 0.009, "p": 0.453}, "isotropic_a_MHz": {"HSE06": -22.4, "DD-PBE0": -25.8, "r²SCAN": -33.4, "PBEsol": -10.2}, "core's_part_of_a_in_HSE06_MHz": 39.7, "axial_b_MHz": {"HSE06": -47.9, "DD-PBE0": -49.8, "r²SCAN": -45.0, "PBEsol": -39.8}, "principal_values_in_HSE06_MHz": [-118, 26.0, 24.9], "axis_of_b_in_HSE06": "0.99 -0.15 -0.04", "quadrupole_coupling_eQVzz/h_MHz": {"HSE06": 14.3, "DD-PBE0": 14.6, "r²SCAN": 13.8, "PBEsol": 12.6}, "η_in_HSE06": 0.84}, {"nucleus": "¹⁷O", "count": 1, "role": "the defect's own", "place_Å": "-0.59 0.74 0.24", "from_the_nearest_atom_with_the_most_spin_Å": 2.67, "neighbours": "1 O at 1.31 Å and 1 Al at 1.80 Å", "spin_on_each_atom": {"HSE06": 0.345, "DD-PBE0": 0.342, "r²SCAN": 0.336, "PBEsol": 0.335}, "spin_in_its_sphere_in_HSE06": {"s": 0.006, "p": 0.29}, "isotropic_a_MHz": {"HSE06": -15.6, "DD-PBE0": -17.9, "r²SCAN": -21.9, "PBEsol": -7.48}, "core's_part_of_a_in_HSE06_MHz": 25.7, "axial_b_MHz": {"HSE06": -32.4, "DD-PBE0": -32.6, "r²SCAN": -31.3, "PBEsol": -29.7}, "principal_values_in_HSE06_MHz": [-80.5, 17.6, 16.1], "axis_of_b_in_HSE06": "0.98 -0.08 -0.20", "quadrupole_coupling_eQVzz/h_MHz": {"HSE06": -15.1, "DD-PBE0": -15.4, "r²SCAN": -15.2, "PBEsol": -14.3}, "η_in_HSE06": 0.7}, {"nucleus": "¹⁷O", "count": 1, "role": "the defect's own", "place_Å": "1.39 -0.30 0.07", "from_the_nearest_atom_with_the_most_spin_Å": 2.07, "neighbours": "1 O at 1.38 Å and 2 Al at 1.84 to 1.85 Å", "spin_on_each_atom": {"HSE06": 0.209, "DD-PBE0": 0.189, "r²SCAN": 0.231, "PBEsol": 0.246}, "spin_in_its_sphere_in_HSE06": {"s": 0.01, "p": 0.188}, "isotropic_a_MHz": {"HSE06": -36.6, "DD-PBE0": -38.7, "r²SCAN": -38.2, "PBEsol": -29.4}, "core's_part_of_a_in_HSE06_MHz": 16.5, "axial_b_MHz": {"HSE06": -19.0, "DD-PBE0": -17.4, "r²SCAN": -20.9, "PBEsol": -21.2}, "principal_values_in_HSE06_MHz": [-74.7, -18.1, -17.1], "axis_of_b_in_HSE06": "0.81 0.58 -0.06", "quadrupole_coupling_eQVzz/h_MHz": {"HSE06": -15.9, "DD-PBE0": -16.2, "r²SCAN": -15.9, "PBEsol": -15.2}, "η_in_HSE06": 0.15}, {"nucleus": "¹⁷O", "count": 1, "role": "the one with the most spin in HSE06", "place_Å": "1.86 1.69 -0.26", "neighbours": "3 Al at 1.86 to 2.16 Å and 1 O at 2.07 Å", "spin_on_each_atom": {"HSE06": 0.671, "DD-PBE0": 0.716, "r²SCAN": 0.591, "PBEsol": 0.507}, "spin_in_its_sphere_in_HSE06": {"s": 0.011, "p": 0.57}, "isotropic_a_MHz": {"HSE06": -26.8, "DD-PBE0": -30.0, "r²SCAN": -42.0, "PBEsol": -14.7}, "core's_part_of_a_in_HSE06_MHz": 46.2, "axial_b_MHz": {"HSE06": -53.6, "DD-PBE0": -57.2, "r²SCAN": -47.3, "PBEsol": -38.8}, "principal_values_in_HSE06_MHz": [-134, 28.0, 25.7], "axis_of_b_in_HSE06": "0.13 0.87 -0.48", "quadrupole_coupling_eQVzz/h_MHz": {"HSE06": -10.4, "DD-PBE0": -11.3, "r²SCAN": -8.6, "PBEsol": -6.56}, "η_in_HSE06": 0.37}, {"nucleus": "¹⁷O", "count": 1, "place_Å": "-2.99 -1.17 0.04", "from_the_nearest_atom_with_the_most_spin_Å": 5.64, "neighbours": "4 Al at 1.84 to 2.03 Å", "spin_on_each_atom": {"HSE06": 0.065, "DD-PBE0": 0.058, "r²SCAN": 0.083, "PBEsol": 0.092}, "spin_in_its_sphere_in_HSE06": {"s": 0.003, "p": 0.058}, "isotropic_a_MHz": {"HSE06": -9.64, "DD-PBE0": -9.89, "r²SCAN": -11.6, "PBEsol": -8.26}, "core's_part_of_a_in_HSE06_MHz": 4.78, "axial_b_MHz": {"HSE06": -5.97, "DD-PBE0": -5.46, "r²SCAN": -7.39, "PBEsol": -7.74}, "principal_values_in_HSE06_MHz": [-21.6, -3.69, -3.65], "axis_of_b_in_HSE06": "0.91 0.32 -0.25", "quadrupole_coupling_eQVzz/h_MHz": {"HSE06": 2.31, "DD-PBE0": 2.42, "r²SCAN": 1.93, "PBEsol": 1.74}, "η_in_HSE06": 0.15}, {"nucleus": "¹⁷O", "count": 1, "place_Å": "2.77 2.78 -2.21", "from_the_nearest_atom_with_the_most_spin_Å": 2.41, "neighbours": "4 Al at 1.87 to 1.99 Å", "spin_on_each_atom": {"HSE06": 0.067, "DD-PBE0": 0.061, "r²SCAN": 0.078, "PBEsol": 0.083}, "spin_in_its_sphere_in_HSE06": {"s": 0.002, "p": 0.06}, "isotropic_a_MHz": {"HSE06": -6.4, "DD-PBE0": -7.08, "r²SCAN": -7.51, "PBEsol": -3.98}, "core's_part_of_a_in_HSE06_MHz": 4.96, "axial_b_MHz": {"HSE06": -6.13, "DD-PBE0": -5.75, "r²SCAN": -6.91, "PBEsol": -6.92}, "principal_values_in_HSE06_MHz": [-18.7, -0.29, -0.25], "axis_of_b_in_HSE06": "-0.43 -0.43 0.79", "quadrupole_coupling_eQVzz/h_MHz": {"HSE06": 1.82, "DD-PBE0": 1.9, "r²SCAN": 1.59, "PBEsol": 1.51}, "η_in_HSE06": 0.63}, {"nucleus": "¹⁷O", "count": 1, "place_Å": "2.09 -1.49 0.00", "from_the_nearest_atom_with_the_most_spin_Å": 3.19, "neighbours": "1 O at 1.38 Å and 2 Al at 1.83 to 1.87 Å", "spin_on_each_atom": {"HSE06": 0.05, "DD-PBE0": 0.04, "r²SCAN": 0.071, "PBEsol": 0.089}, "spin_in_its_sphere_in_HSE06": {"s": 0.001, "p": 0.042}, "isotropic_a_MHz": {"HSE06": -1.47, "DD-PBE0": -1.11, "r²SCAN": -4.57, "PBEsol": -2.49}, "core's_part_of_a_in_HSE06_MHz": 3.82, "axial_b_MHz": {"HSE06": -7.13, "DD-PBE0": -6.41, "r²SCAN": -8.62, "PBEsol": -8.89}, "principal_values_in_HSE06_MHz": [-15.7, 7.95, 3.37], "axis_of_b_in_HSE06": "0.40 0.89 -0.23", "quadrupole_coupling_eQVzz/h_MHz": {"HSE06": -18.8, "DD-PBE0": -19.1, "r²SCAN": -18.3, "PBEsol": -17.1}, "η_in_HSE06": 0.41}, {"nucleus": "²⁷Al", "count": 1, "place_Å": "3.59 1.52 -0.89", "from_the_nearest_atom_with_the_most_spin_Å": 1.86, "neighbours": "6 O at 1.83 to 2.00 Å", "spin_on_each_atom": {"HSE06": -0.006, "DD-PBE0": -0.006, "r²SCAN": -0.005, "PBEsol": -0.003}, "spin_in_its_sphere_in_HSE06": {"s": -0.002, "p": -0.004, "d": -0.001}, "isotropic_a_MHz": {"HSE06": -9.74, "DD-PBE0": -10.4, "r²SCAN": -8.69, "PBEsol": -6.71}, "axial_b_MHz": {"HSE06": 0.66, "DD-PBE0": 0.68, "r²SCAN": 0.57, "PBEsol": 0.59}, "principal_values_in_HSE06_MHz": [-10.6, -10.2, -8.42], "axis_of_b_in_HSE06": "0.94 -0.02 -0.34", "quadrupole_coupling_eQVzz/h_MHz": {"HSE06": -2.92, "DD-PBE0": -2.83, "r²SCAN": -3.05, "PBEsol": -3.36}, "η_in_HSE06": 0.76}], "agreement_between_methods": {"about": "Each is against HSE06. The overlap is 1 − Σ|s − s′|/Σ(|s| + |s′|) over all atoms, and is 1 where their spins are the same. The counts and the mean are over the shells above that have a principal value of 5 MHz or more in HSE06, and the mean is of the changes' sizes, in the principal value whose axis lies nearest to that of HSE06's largest.", "DD-PBE0": {"overlap_of_the_atoms'_spins": 0.97, "shells_with_the_same_sign_of_a": "8 of 8", "same_strongest_shell": true, "mean_change_in_the_largest_principal_value_percent": 5}, "r²SCAN": {"overlap_of_the_atoms'_spins": 0.94, "shells_with_the_same_sign_of_a": "8 of 8", "same_strongest_shell": true, "mean_change_in_the_largest_principal_value_percent": 13}, "PBEsol": {"overlap_of_the_atoms'_spins": 0.88, "shells_with_the_same_sign_of_a": "8 of 8", "same_strongest_shell": true, "mean_change_in_the_largest_principal_value_percent": 19}}, "host_crystal": {"space_group": "R-3c", "primitive_cell_Å": ["-4.7596 0.0000 0.0000", "2.3798 -4.1219 0.0000", "-2.3798 1.3740 4.3321"], "supercell_matrix": [[-2, -3, -1], [0, 2, -1], [3, 0, -1]], "nearest_image_Å": 12.7}, "run_times": ["a rough start in PBEsol or PBEsol+U, an HSE06 relaxation, and the couplings in HSE06 and then in the three other methods, in VASP (192 atoms): 4,161 s on 16 vCPUs (Intel Xeon)."]}